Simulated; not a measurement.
{"formula": "Ba4Bi2S", "space_group": "I4/mmm", "property": "orbital make-up of the electronic states", "method": {"name": "r²SCAN+rVV10, with Löwdin's projections of the states", "program": "our DFT code", "known_error": "In our tests on 61 crystals, our DFT code and VASP agreed within 0.05 eV on a centre and 1 point on a share nine times in ten, but another choice of orbitals often changes a share by 10 to 60% of itself, and typically moves a centre by 0.1 eV, or by 0.3 for an early metal's d and 0.7 for a metal's p."}, "notes": ["Our DFT code projects the states on free atoms' orbitals, made orthogonal by Löwdin's method, and our own script averages over energy, so counts and shares are approximate.", "A shell's centre is the mean energy of the middle 80% of its filled states, over all its element's atoms, and its marks are the means around their 10% and 90% points. Its count includes its share of the bonds, so a formally empty shell has one too.", "Energies are from the valence-band top, and states are counted down to −17 eV. A shell may have gaps between its marks, so its centre is a mean and needn't be a level. Weight in a distant band can pull a mark far out, and the centre too.", "The shares of the highest filled and the lowest empty state are means over any states that are degenerate with them. Those within 0.3 eV can differ, since a flatter band nearby can outweigh that state.", "The rest of the states lies in shells that aren't named, such as most elements' outer s, or in no orbital, as between the atoms. Most metals' empty p shells aren't projected on, so their neighbours' counts and shares take in part of that weight.", "The empty d shell of Ba is projected on for the shares, and not for the counts.", "The d shell of Ba is wide enough to take in part of the neighbours' states, so its weight in the filled states can be too high.", "These states are calculated without spin–orbit coupling, which would split Ba 5p and Bi 6p, and could mix or swap the make-up of the band edges.", "The remaining notes are on the crystal's structure and ground state.", "The ground state's two gaps alone don't show whether spin–orbit coupling has inverted the bands.", "Without spin–orbit coupling, the gap in r²SCAN+rVV10 of a compound of Pb, Bi or Po can be far wider than the real one, as it is in PbTe and Bi₂Te₃.", "With spin–orbit coupling a gap in r²SCAN+rVV10 is usually too narrow, unless the bands are inverted, so it needn't be nearer the real one than the gap without."], "values": {"filled_shells": {"Ba 5p": {"electrons_per_atom": 6.0, "centre_eV": -13.87, "lower_mark_eV": -14.3, "upper_mark_eV": -13.0}, "Bi 6s": {"electrons_per_atom": 1.9, "centre_eV": -9.41, "lower_mark_eV": -9.5, "upper_mark_eV": -9.4}, "Bi 6p": {"electrons_per_atom": 4.9, "centre_eV": -0.9, "lower_mark_eV": -1.5, "upper_mark_eV": -0.4}, "S 3p": {"electrons_per_atom": 5.5, "centre_eV": -3.29, "lower_mark_eV": -4.8, "upper_mark_eV": -2.3}}, "shares_within_0.3_eV_of_the_valence_band_top_percent": {"Bi 6p": 78, "Ba 5d": 15, "S 3p": 1, "the rest": 6}, "shares_within_0.3_eV_of_the_conduction_band_bottom_percent": {"Ba 5d": 87, "Bi 6p": 3, "Bi 6s": 1, "S 3p": 1, "the rest": 8}, "shares_of_the_highest_filled_state_percent": {"Bi 6p": 78, "Ba 5d": 13, "S 3p": 5, "Bi 6s": 1, "the rest": 3}, "shares_of_the_lowest_empty_state_percent": {"Ba 5d": 95, "the rest": 5}}, "structure": {"cell": {"a": 5.806, "c": 18.372}, "sites": [["Ba", "4c", 0, 0.5, 0], ["Ba", "4e", 0, 0, 0.1773], ["Bi", "4e", 0, 0, 0.3672], ["S", "2a", 0, 0, 0]], "relaxed_in": "r²SCAN+rVV10", "starting_structure": "a calculated one from the Open Quantum Materials Database"}, "ground_state": {"method": "r²SCAN+rVV10", "program": "our DFT code", "energy_above_hull_meV_per_atom": 96, "magnetic_order": "none"}, "notes_on_the_results": {"notes": ["The highest energy at which Ba 5p holds most of the states is −13.10 eV, and the next band begins 0.05 eV above that."]}, "run_times": {"this_property": ["Our DFT code, r²SCAN+rVV10 single point with density of states, 2 runs (7 atoms, 6×6×6 k-mesh, 10×10×10 k-mesh for the density of states): 20 to 31 s each on 16 vCPUs.", "Of these, the runs added for the analysis of the shells (methods run: r²SCAN+rVV10) used 5.3 vCPU-minutes.", "Of these, the runs added for the analysis of the band edges (methods run: r²SCAN+rVV10) used 8.3 vCPU-minutes.", "A calculation may also rest on runs that weren't added for it."]}}